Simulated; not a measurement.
{"formula": "Ba2Au15In2", "space_group": "R-3m", "property": "Mössbauer parameters", "of": {"nucleus": "197Au"}, "method": {"name": "r²SCAN", "program": "dft", "known_error": "Those of linear gold(I) were 11 to 38% too small, and those of square-planar gold(III) up to 1.9 mm/s off, most of all where the measured one is near zero."}, "notes": ["Spin–orbit coupling is left out, which can move the gradients at and beside Au and In. In our tests it moved some heavy elements' by next to nothing, and Bi's in Bi₂Se₃ by over half."], "values": {"sites": {"Au1": {"isomer_shift_mm_per_s": null, "quadrupole_splitting_mm_per_s": 1.85, "Vzz_1e21_V_per_m2": 16.4, "asymmetry": 0.63, "Vzz_axis": "at right angles to c"}, "Au2": {"isomer_shift_mm_per_s": null, "quadrupole_splitting_mm_per_s": -2.13, "Vzz_1e21_V_per_m2": -20.1, "asymmetry": 0.11, "Vzz_axis": "at 23° to its shortest bond (to Au)"}, "Au3": {"isomer_shift_mm_per_s": null, "quadrupole_splitting_mm_per_s": -2.36, "Vzz_1e21_V_per_m2": -20.5, "asymmetry": 0.72, "Vzz_axis": "at right angles to c"}}}, "structure": {"cell": {"a": 9.795, "c": 14.352}, "sites": [["Ba", "6c", 0, 0, 0.3478], ["Au", "9d", 0.5, 0, 0.5], ["Au", "18f", 0.3084, 0, 0], ["Au", "18h", 0.1652, 0.8348, 0.4866], ["In", "6c", 0, 0, 0.0994]], "relaxed_in": "r²SCAN", "starting_structure": "a calculated one from the Alexandria database"}, "ground_state": {"method": "r²SCAN", "program": "dft", "energy_above_hull_meV_per_atom": 35, "magnetic_order": "none"}, "notes_on_the_results": {"notes": ["The parameters are for atoms at rest. Velocities are for the γ ray of 77.3 keV. The splitting has the sign of eQVzz, for the ground level's tabulated quadrupole moment Q of +547 mb (Stone, IAEA, INDC(NDS)-0833, 2021). A site's number counts its element's sites in the structure's order.", "At Au1 the isomer shift comes out as +0.55 mm/s.", "At Au2 the isomer shift comes out as +1.33 mm/s.", "At Au3 the isomer shift comes out as +0.99 mm/s.", "By Löwdin's projections in the DFT code, Au1's d orbitals hold 9.71 electrons, and dxy + dx²−y² − (dxz + dyz)/2 − dz² is +0.01, with z along the axis of Vzz; Au2's d orbitals hold 9.75 electrons, and dxy + dx²−y² − (dxz + dyz)/2 − dz² is +0.02, with z along the axis of Vzz; Au3's d orbitals hold 9.73 electrons, and dxy + dx²−y² − (dxz + dyz)/2 − dz² is +0.03, with z along the axis of Vzz. These counts move charge from anions to cations, so they compare only between sites with like neighbours, and to about 0.03 electron. A positive imbalance makes Vzz more positive, but uneven p orbitals, which aren't counted, often outweigh it.", "The isomer shift is against a source in Pt, from the density at the nucleus by a straight line that is fitted to the measured shifts of 12 sites. It misses those by nearly a fifth of their range, so the shift isn't given as a value."]}, "run_times": {"this_property": ["r²SCAN single point with electric field gradients (19 atoms, 9×9×9 k-mesh): 67 s on 16 vCPUs (Intel Xeon).", "r²SCAN single point with electric field gradients on a coarser k-mesh as a check (19 atoms, 256 k-points): 2.0 min on 4 vCPUs (Intel Xeon).", "r²SCAN single point (19 atoms, 256 k-points): 51 s on 16 vCPUs (Intel Xeon).", "Together these used 40 vCPU-minutes."]}}